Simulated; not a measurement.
{"formula": "HgPbP14", "space_group": "Pnma", "property": "point defect", "of": {"defect": "Se on P's site", "site": ["P", "8d", 0.1387, 0.0484, 0.1357]}, "method": {"name": "DD-RSH-CAM supercell at one k-point, with the atoms held where r²SCAN left them after a search in PBEsol, and corrected for its size", "program": "VASP 6.6.1, with our DFT code for the band gap and the permittivities, and pydefect 0.10.1 for the correction", "known_error": "Seventeen donors' levels were 0.19 eV from measured ones on average, but the six deeper than 0.1 eV were 0.4 off and the worst 1.7."}, "notes": ["Only the nearest neighbours are listed, so longer bonds may be left out."], "caution": "The crystal's structure or ground state is in some doubt; see the notes after the results.", "values": {"host_band_gap_eV": 2.11, "stable_charges": [1, -1], "further_charges_may_be_stable": true, "transition_levels": [{"charges": "+1/-1", "above_valence_band_eV": 1.57, "below_conduction_band_eV": 0.53}]}, "structure": {"cell": {"a": 13.229, "b": 9.874, "c": 11.041}, "sites": [["Hg", "4c", 0.1851, 0.25, -0.0004], ["Pb", "4c", 0.3256, 0.25, 0.5917], ["P", "4c", 0.0279, 0.25, 0.8395], ["P", "4c", 0.0887, 0.25, 0.3936], ["P", "4c", 0.3276, 0.25, 0.8464], ["P", "4c", 0.4502, 0.25, 0.2233], ["P", "8d", 0.0249, 0.5766, 0.8472], ["P", "8d", 0.0799, 0.5784, 0.4107], ["P", "8d", 0.0598, 0.0831, 0.7128], ["P", "8d", 0.1387, 0.0484, 0.1357], ["P", "8d", 0.1788, 0.0771, 0.326]], "relaxed_in": "r²SCAN", "starting_structure": "a measured one from the Crystallography Open Database"}, "ground_state": {"method": "r²SCAN", "program": "our DFT code", "energy_above_hull_meV_per_atom": 0, "magnetic_order": "none"}, "notes_on_the_results": {"notes": ["Charges from +1 to −1 were calculated, in a supercell of 64 atoms whose images lie 9.9 Å apart. There, at one mean-value k-point, away from Γ, VASP relaxed 14 defect structures with PBEsol, and then, with r²SCAN, the best at each charge that the defect held. A relaxation stops, often at its first step in the second functional, once it is predicted to gain under 4 meV more in the first or 8 meV in the second, and that gain is counted. One that runs out of steps may have up to 50 meV left. The size correction (after Kumagai and Oba) uses a static permittivity of 11.0 to 18.9 by axis. Of three sites it is on the one that is lowest at a charge of +1, by 0.67 and 0.70 eV in PBEsol. Its other charges were started only there, and on another site its levels may differ. Of the nine sites that P has, only three were calculated.", "VASP then ran DD-RSH-CAM on three of the defect's structures and on the perfect cell, with the atoms held. Those are the states that were stable in r²SCAN or might become so, and the hybrid hasn't tested any other charge. The valence-band top is the perfect cell's highest level, moved by r²SCAN's step from its k-point to the true top, and the gap of 2.1 eV is DD-RSH-CAM's by our DFT code. These values leave out spin–orbit coupling, which narrows the ground state's gap by 0.03 eV. DD-RSH-CAM's share of exact exchange falls from 100% at short range to 10% at long range, which is the inverse of the crystal's electronic permittivity, and is half way between at 0.4 Å.", "As the Fermi level rises through the gap, the defect's charge goes from +1 to −1. (+1/−1) lies 1.57 eV above the valence-band top and 0.53 eV below the conduction-band bottom. It takes more than one electron at once, but there the charge 0 lies 0.04 eV higher, so near that a negative U isn't shown.", "Counting from the valence-band top, the study from r²SCAN's energies, in HSE06's gap of 2.0 eV, has (+1/−1) at 1.48 eV. That puts (+1/−1) 0.56 eV below HSE06's conduction-band bottom.", "At a charge of +1, it has 2 P at 2.30 Å, where P had 2 P at 2.19 Å and 1 Hg at 2.57 Å (of which 1 Hg is now 3.01 Å away). At a charge of −1, it has 1 P at 2.31 Å and 1 Hg at 2.71 Å, where P had 2 P at 2.19 Å and 1 Hg at 2.57 Å (of which 1 P is now 3.48 Å away), and lies 1.1 Å off the site.", "The remaining notes are on the crystal's structure and ground state.", "The crystal's relaxation moved far from the starting structure.", "Its volume ends 6% larger than in the measured structure from which it began, which is beyond the usual error.", "Spin–orbit coupling narrows the gap in r²SCAN little, if at all. In our tests on such compounds of Pb, Bi or Po, that gap was typically 20 to 30% narrower than HSE06's, which may itself be too wide."]}, "run_times": {"this_property": ["Our DFT code, r²SCAN DFPT permittivity and Born charges with their ground state (64 atoms, 18 k-points, further k-points of its own for the field's response): 6.1 min on 16 vCPUs (AMD EPYC).", "Our DFT code, RPA@r²SCAN dielectric matrix at one q-point with its ground state (64 atoms, 1 k-point, 6,016 empty bands, 100 eV screening cutoff): 11 min on 16 vCPUs (AMD EPYC).", "Our DFT code, DD-RSH-CAM single point (64 atoms, 4 k-points): 6.2 min on 32 vCPUs (AMD EPYC).", "Our DFT code, DD-RSH-CAM's screened stand-in single point with band energies (64 atoms, 4 k-points, bands at 2 k-points): 11 min on 32 vCPUs (AMD EPYC).", "Our DFT code, r²SCAN single point (64 atoms, 8 k-points): 16 s on 16 vCPUs (AMD EPYC).", "Our DFT code, HSE06 single point with band energies (64 atoms, 4 k-points, bands at 2 k-points): 8.0 min on 32 vCPUs (AMD EPYC).", "Our DFT code, r²SCAN single point with band energies (64 atoms, 3×3×3 k-mesh, bands at 4 k-points): 22 s on 16 vCPUs (AMD EPYC).", "Our DFT code, r²SCAN DFPT Γ-point phonons, permittivity and Born charges with their ground state (64 atoms, 18 k-points, further k-points of its own for the field's response): 14 min on 16 vCPUs (AMD EPYC).", "pydefect, finite-size charge corrections, 15 runs: 2 to 3 s each on 4 vCPUs (AMD EPYC), summing to 38 s.", "Its runs, timed or not, include those on the perfect crystal, and the semilocal search for the defect's structures."]}}